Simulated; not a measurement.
{"series": "dissociative adsorption, as the site changes (reaction: SiH₃Cl(g) → SiH₃* + Cl*; crystal: Si; face: (001)-2×1; cover of the other sites: H; site's atoms: Ge and Ge)", "what_changes": "the site", "about": "These values are gathered from the members' own records, and the series may have further members that aren't given here. A pair of members is compared in the methods that have both. The methods disagree on it if two put it in opposite orders, each by more than any stated margin, and it's otherwise too close to tell if one is within that margin. Signs are counted likewise. A percentage is null where the mean size is within the margin. Agreement between methods doesn't show that they're right.", "quantities": [{"quantity": "the barrier from the lowest earlier minimum on the surface to the saddle, in eV", "methods_and_checks": ["Plane-wave PAW DFT on slabs in the DFT code, with no zero-point terms. A learned potential proposed the structures, r²SCAN+rVV10 converged them, and any other method is a single point on those. This sort of step missed our check against measurements. Against 3 measured activation energies of hydrides' and HCl's sticking on Si(001) and Ge(001), with zero-point terms added and the lowest of our mechanisms for each, r²SCAN+rVV10 was off by 0.33 eV on average (98% of their mean size), and too low in each. On the same structures the error was 0.26 eV (77%) in HSE06-D3(BJ), 0.21 eV (62%) in rev-vdW-DF2, 0.19 eV (57%) in RPBE. An apparent activation energy of sticking is only a rough measure of the saddle's energy from the gas. RPBE has no dispersion term, so can put a state that dispersion binds, as it does a large adsorbed molecule, far too high. The methods' agreement is therefore also counted without it."], "members": [{"member": "at neighbouring atoms of two dimers in one row (bare Ge and bare Ge)", "r²SCAN+rVV10": 0.1, "HSE06-D3(BJ)": 0.08, "rev-vdW-DF2": 0.11, "RPBE": 0.17}, {"member": "at the two atoms of one dimer (bare Ge and bare Ge)", "r²SCAN+rVV10": 0.37, "HSE06-D3(BJ)": 0.38, "rev-vdW-DF2": 0.44, "RPBE": 0.48, "ωB97M-V": 0.51}], "agreement": {"margin": 0.03, "all methods but RPBE": {"on_each_member's_sign": {"agree": 2, "disagree": 0}, "on_each_pair's_order": {"agree": 1, "disagree": 0}}, "all methods": {"on_each_member's_sign": {"agree": 2, "disagree": 0}, "on_each_pair's_order": {"agree": 1, "disagree": 0}}, "HSE06-D3(BJ) against r²SCAN+rVV10": {"on_each_member's_sign": {"agree": 2, "disagree": 0}, "on_each_pair's_order": {"agree": 1, "disagree": 0}, "mean_difference": -0.005, "mean_absolute_difference_as_percent_of_the_mean_size": 6.4, "mean_absolute_difference_in_changes_between_members_as_percent_of_their_mean_size": 11.1}, "rev-vdW-DF2 against r²SCAN+rVV10": {"on_each_member's_sign": {"agree": 2, "disagree": 0}, "on_each_pair's_order": {"agree": 1, "disagree": 0}, "mean_difference": 0.04, "mean_absolute_difference_as_percent_of_the_mean_size": 17.0, "mean_absolute_difference_in_changes_between_members_as_percent_of_their_mean_size": 22.2}, "RPBE against r²SCAN+rVV10": {"on_each_member's_sign": {"agree": 2, "disagree": 0}, "on_each_pair's_order": {"agree": 1, "disagree": 0}, "mean_difference": 0.09, "mean_absolute_difference_as_percent_of_the_mean_size": 38.3, "mean_absolute_difference_in_changes_between_members_as_percent_of_their_mean_size": 14.8}}}, {"quantity": "the largest rise on the whole way from the reactants to the products, any desorption included, in eV", "methods_and_checks": ["Plane-wave PAW DFT on slabs in the DFT code, with no zero-point terms. A learned potential proposed the structures, r²SCAN+rVV10 converged them, and any other method is a single point on those. This sort of step missed our check against measurements. Against 3 measured activation energies of hydrides' and HCl's sticking on Si(001) and Ge(001), with zero-point terms added and the lowest of our mechanisms for each, r²SCAN+rVV10 was off by 0.33 eV on average (98% of their mean size), and too low in each. On the same structures the error was 0.26 eV (77%) in HSE06-D3(BJ), 0.21 eV (62%) in rev-vdW-DF2, 0.19 eV (57%) in RPBE. An apparent activation energy of sticking is only a rough measure of the saddle's energy from the gas. RPBE has no dispersion term, so can put a state that dispersion binds, as it does a large adsorbed molecule, far too high. The methods' agreement is therefore also counted without it."], "members": [{"member": "at neighbouring atoms of two dimers in one row (bare Ge and bare Ge)", "r²SCAN+rVV10": 0.1, "HSE06-D3(BJ)": 0.08, "rev-vdW-DF2": 0.11, "RPBE": 0.23}, {"member": "at the two atoms of one dimer (bare Ge and bare Ge)", "r²SCAN+rVV10": 0.37, "HSE06-D3(BJ)": 0.38, "rev-vdW-DF2": 0.44, "RPBE": 0.54, "ωB97M-V": 0.51}], "agreement": {"margin": 0.03, "all methods but RPBE": {"on_each_member's_sign": {"agree": 2, "disagree": 0}, "on_each_pair's_order": {"agree": 1, "disagree": 0}}, "all methods": {"on_each_member's_sign": {"agree": 2, "disagree": 0}, "on_each_pair's_order": {"agree": 1, "disagree": 0}}, "HSE06-D3(BJ) against r²SCAN+rVV10": {"on_each_member's_sign": {"agree": 2, "disagree": 0}, "on_each_pair's_order": {"agree": 1, "disagree": 0}, "mean_difference": -0.005, "mean_absolute_difference_as_percent_of_the_mean_size": 6.4, "mean_absolute_difference_in_changes_between_members_as_percent_of_their_mean_size": 11.1}, "rev-vdW-DF2 against r²SCAN+rVV10": {"on_each_member's_sign": {"agree": 2, "disagree": 0}, "on_each_pair's_order": {"agree": 1, "disagree": 0}, "mean_difference": 0.04, "mean_absolute_difference_as_percent_of_the_mean_size": 17.0, "mean_absolute_difference_in_changes_between_members_as_percent_of_their_mean_size": 22.2}, "RPBE against r²SCAN+rVV10": {"on_each_member's_sign": {"agree": 2, "disagree": 0}, "on_each_pair's_order": {"agree": 1, "disagree": 0}, "mean_difference": 0.15, "mean_absolute_difference_as_percent_of_the_mean_size": 63.8, "mean_absolute_difference_in_changes_between_members_as_percent_of_their_mean_size": 14.8}}}, {"quantity": "the saddle's energy from the gas, in eV", "methods_and_checks": ["Plane-wave PAW DFT on slabs in the DFT code, with no zero-point terms. A learned potential proposed the structures, r²SCAN+rVV10 converged them, and any other method is a single point on those. This sort of step missed our check against measurements. Against 3 measured activation energies of hydrides' and HCl's sticking on Si(001) and Ge(001), with zero-point terms added and the lowest of our mechanisms for each, r²SCAN+rVV10 was off by 0.33 eV on average (98% of their mean size), and too low in each. On the same structures the error was 0.26 eV (77%) in HSE06-D3(BJ), 0.21 eV (62%) in rev-vdW-DF2, 0.19 eV (57%) in RPBE. An apparent activation energy of sticking is only a rough measure of the saddle's energy from the gas. RPBE has no dispersion term, so can put a state that dispersion binds, as it does a large adsorbed molecule, far too high. The methods' agreement is therefore also counted without it."], "members": [{"member": "at neighbouring atoms of two dimers in one row (bare Ge and bare Ge)", "r²SCAN+rVV10": -0.26, "HSE06-D3(BJ)": -0.45, "rev-vdW-DF2": -0.42, "RPBE": 0.23}, {"member": "at the two atoms of one dimer (bare Ge and bare Ge)", "r²SCAN+rVV10": -0.05, "HSE06-D3(BJ)": -0.14, "rev-vdW-DF2": 0.04, "RPBE": 0.54, "ωB97M-V": -0.02}], "agreement": {"margin": 0.03, "all methods but RPBE": {"on_each_member's_sign": {"agree": 1, "disagree": 1}, "on_each_pair's_order": {"agree": 1, "disagree": 0}}, "all methods": {"on_each_member's_sign": {"agree": 0, "disagree": 2}, "on_each_pair's_order": {"agree": 1, "disagree": 0}}, "HSE06-D3(BJ) against r²SCAN+rVV10": {"on_each_member's_sign": {"agree": 2, "disagree": 0}, "on_each_pair's_order": {"agree": 1, "disagree": 0}, "mean_difference": -0.14, "mean_absolute_difference_as_percent_of_the_mean_size": 90.3, "mean_absolute_difference_in_changes_between_members_as_percent_of_their_mean_size": 47.6}, "rev-vdW-DF2 against r²SCAN+rVV10": {"on_each_member's_sign": {"agree": 1, "disagree": 1}, "on_each_pair's_order": {"agree": 1, "disagree": 0}, "mean_difference": -0.035, "mean_absolute_difference_as_percent_of_the_mean_size": 80.6, "mean_absolute_difference_in_changes_between_members_as_percent_of_their_mean_size": 119.0}, "RPBE against r²SCAN+rVV10": {"on_each_member's_sign": {"agree": 0, "disagree": 2}, "on_each_pair's_order": {"agree": 1, "disagree": 0}, "mean_difference": 0.54, "mean_absolute_difference_as_percent_of_the_mean_size": 348.4, "mean_absolute_difference_in_changes_between_members_as_percent_of_their_mean_size": 47.6}}}, {"quantity": "the adsorption energy, in eV", "methods_and_checks": ["Plane-wave PAW DFT on slabs in the DFT code, with no zero-point terms. A learned potential proposed the structures, r²SCAN+rVV10 converged them, and any other method is a single point on those. This sort of step missed our check against measurements. Against 3 measured activation energies of hydrides' and HCl's sticking on Si(001) and Ge(001), with zero-point terms added and the lowest of our mechanisms for each, r²SCAN+rVV10 was off by 0.33 eV on average (98% of their mean size), and too low in each. On the same structures the error was 0.26 eV (77%) in HSE06-D3(BJ), 0.21 eV (62%) in rev-vdW-DF2, 0.19 eV (57%) in RPBE. An apparent activation energy of sticking is only a rough measure of the saddle's energy from the gas. RPBE has no dispersion term, so can put a state that dispersion binds, as it does a large adsorbed molecule, far too high. The methods' agreement is therefore also counted without it."], "members": [{"member": "at neighbouring atoms of two dimers in one row (bare Ge and bare Ge)", "r²SCAN+rVV10": -0.36, "HSE06-D3(BJ)": -0.53, "rev-vdW-DF2": -0.53, "RPBE": 0.06}, {"member": "at the two atoms of one dimer (bare Ge and bare Ge)", "r²SCAN+rVV10": -0.42, "HSE06-D3(BJ)": -0.52, "rev-vdW-DF2": -0.4, "RPBE": 0.05, "ωB97M-V": -0.53}], "agreement": {"margin": 0.03, "all methods but RPBE": {"on_each_member's_sign": {"agree": 2, "disagree": 0}, "on_each_pair's_order": {"agree": 0, "disagree": 1}}, "all methods": {"on_each_member's_sign": {"agree": 0, "disagree": 2}, "on_each_pair's_order": {"agree": 0, "disagree": 1}}, "HSE06-D3(BJ) against r²SCAN+rVV10": {"on_each_member's_sign": {"agree": 2, "disagree": 0}, "on_each_pair's_order": {"agree": 0, "disagree": 0, "too_close_to_tell": 1}, "mean_difference": -0.135, "mean_absolute_difference_as_percent_of_the_mean_size": 34.6, "mean_absolute_difference_in_changes_between_members_as_percent_of_their_mean_size": 116.7}, "rev-vdW-DF2 against r²SCAN+rVV10": {"on_each_member's_sign": {"agree": 2, "disagree": 0}, "on_each_pair's_order": {"agree": 0, "disagree": 1}, "mean_difference": -0.075, "mean_absolute_difference_as_percent_of_the_mean_size": 24.4, "mean_absolute_difference_in_changes_between_members_as_percent_of_their_mean_size": 316.7}, "RPBE against r²SCAN+rVV10": {"on_each_member's_sign": {"agree": 0, "disagree": 2}, "on_each_pair's_order": {"agree": 0, "disagree": 0, "too_close_to_tell": 1}, "mean_difference": 0.445, "mean_absolute_difference_as_percent_of_the_mean_size": 114.1, "mean_absolute_difference_in_changes_between_members_as_percent_of_their_mean_size": 83.3}}}, {"quantity": "the reaction energy, in eV", "methods_and_checks": ["Plane-wave PAW DFT on slabs in the DFT code, with no zero-point terms. A learned potential proposed the structures, r²SCAN+rVV10 converged them, and any other method is a single point on those. This sort of step missed our check against measurements. Against 3 measured activation energies of hydrides' and HCl's sticking on Si(001) and Ge(001), with zero-point terms added and the lowest of our mechanisms for each, r²SCAN+rVV10 was off by 0.33 eV on average (98% of their mean size), and too low in each. On the same structures the error was 0.26 eV (77%) in HSE06-D3(BJ), 0.21 eV (62%) in rev-vdW-DF2, 0.19 eV (57%) in RPBE. An apparent activation energy of sticking is only a rough measure of the saddle's energy from the gas. RPBE has no dispersion term, so can put a state that dispersion binds, as it does a large adsorbed molecule, far too high. The methods' agreement is therefore also counted without it."], "members": [{"member": "at neighbouring atoms of two dimers in one row (bare Ge and bare Ge)", "r²SCAN+rVV10": -1.91, "HSE06-D3(BJ)": -2.11, "rev-vdW-DF2": -1.84, "RPBE": -1.33}, {"member": "at the two atoms of one dimer (bare Ge and bare Ge)", "r²SCAN+rVV10": -1.72, "HSE06-D3(BJ)": -1.86, "rev-vdW-DF2": -1.47, "RPBE": -0.98, "ωB97M-V": -1.8}], "agreement": {"margin": 0.03, "all methods but RPBE": {"on_each_member's_sign": {"agree": 2, "disagree": 0}, "on_each_pair's_order": {"agree": 1, "disagree": 0}}, "all methods": {"on_each_member's_sign": {"agree": 2, "disagree": 0}, "on_each_pair's_order": {"agree": 1, "disagree": 0}}, "HSE06-D3(BJ) against r²SCAN+rVV10": {"on_each_member's_sign": {"agree": 2, "disagree": 0}, "on_each_pair's_order": {"agree": 1, "disagree": 0}, "mean_difference": -0.17, "mean_absolute_difference_as_percent_of_the_mean_size": 9.4, "mean_absolute_difference_in_changes_between_members_as_percent_of_their_mean_size": 31.6}, "rev-vdW-DF2 against r²SCAN+rVV10": {"on_each_member's_sign": {"agree": 2, "disagree": 0}, "on_each_pair's_order": {"agree": 1, "disagree": 0}, "mean_difference": 0.16, "mean_absolute_difference_as_percent_of_the_mean_size": 8.8, "mean_absolute_difference_in_changes_between_members_as_percent_of_their_mean_size": 94.7}, "RPBE against r²SCAN+rVV10": {"on_each_member's_sign": {"agree": 2, "disagree": 0}, "on_each_pair's_order": {"agree": 1, "disagree": 0}, "mean_difference": 0.66, "mean_absolute_difference_as_percent_of_the_mean_size": 36.4, "mean_absolute_difference_in_changes_between_members_as_percent_of_their_mean_size": 84.2}}}]}